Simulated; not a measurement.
{"formula": "Ba3WN3", "space_group": "P6_3/m", "property": "orbital make-up of the electronic states", "method": {"name": "r²SCAN+rVV10, with Löwdin's projections of the states", "program": "our DFT code", "known_error": "In our tests on 61 crystals, our DFT code and VASP agreed within 0.05 eV on a centre and 1 point on a share nine times in ten, but another choice of orbitals often changes a share by 10 to 60% of itself, and typically moves a centre by 0.1 eV, or by 0.3 for an early metal's d and 0.7 for a metal's p."}, "notes": ["Our DFT code projects the states on free atoms' orbitals, made orthogonal by Löwdin's method, and our own script averages over energy, so counts and shares are approximate.", "A shell's centre is the mean energy of the middle 80% of its filled states, over all its element's atoms, and its marks are the means around their 10% and 90% points. Its count includes its share of the bonds, so a formally empty shell has one too.", "What a shell has below the lowest energy that is counted, as in the 2s bands of N, O and F, is left out, so its count can be short.", "Energies are from the Fermi level, and states are counted down to −12 eV, or −17 for Ba 5p. A shell may have gaps between its marks, so its centre is a mean and needn't be a level. Weight in a distant band can pull a mark far out, and the centre too.", "Densities of states are of both spins, and are converged to about 5%, except beside narrow peaks and in dips. Those at the Fermi level are averaged over about 0.1 eV, so beside a steep edge they take in its tail.", "The rest of the states lies in shells that aren't named, such as most elements' outer s, or in no orbital, as between the atoms. Most metals' empty p shells aren't projected on, so their neighbours' counts and shares take in part of that weight.", "The empty d shell of Ba is projected on for the shares, and not for the counts.", "The d shell of Ba is wide enough to take in part of the neighbours' states, so its weight at the Fermi level can be too high.", "These states are calculated without spin–orbit coupling, which would split Ba 5p and W 5d."], "caution": "The crystal's structure or ground state is in some doubt; see the notes after the results.", "values": {"filled_shells": {"Ba 5p": {"electrons_per_atom": 6.0, "centre_eV": -13.9, "lower_mark_eV": -14.9, "upper_mark_eV": -13.2}, "W 5d": {"electrons_per_atom": 4.0, "centre_eV": -3.84, "lower_mark_eV": -5.1, "upper_mark_eV": -1.9}, "N 2p": {"electrons_per_atom": 4.3, "centre_eV": -3.59, "lower_mark_eV": -4.9, "upper_mark_eV": -2.5}}, "states_at_the_fermi_level_per_eV_per_atom": 0.14, "mean_states_per_eV_per_atom_in_ranges_from_the_fermi_level": {"−1.5 to 0 eV": 0.095, "−0.3 to 0 eV": 0.25, "0 to 0.3 eV": 0.11, "0 to 1.5 eV": 0.52}, "shares_at_the_fermi_level_percent": {"Ba 5d": 72, "W 5d": 4, "N 2p": 4, "the rest": 20}, "states_at_the_fermi_level_per_eV_per_atom_of_its_element": {"Ba 5d": 0.23, "W 5d": 0.04, "N 2p": 0.013}}, "structure": {"cell": {"a": 8.338, "c": 5.598}, "sites": [["Ba", "6h", 0.356, 0.0947, 0.25], ["W", "2c", "1/3", "2/3", 0.25], ["N", "6h", 0.1229, 0.6882, 0.25]], "relaxed_in": "r²SCAN+rVV10", "starting_structure": "a calculated one from the Materials Project"}, "ground_state": {"method": "r²SCAN+rVV10", "program": "our DFT code", "energy_above_hull_meV_per_atom": 31, "magnetic_order": "none"}, "notes_on_the_results": {"notes": ["Within 1.5 eV of the Fermi level the density of states, per eV and atom and averaged over about 0.1 eV, is highest (0.84) at +1.05 eV. Unaveraged, it is under 0.002, as in a gap or a very light band, from about −1.83 to −0.53 eV.", "The remaining notes are on the crystal's structure and ground state.", "The ground state's bands, in r²SCAN+rVV10, touch or overlap only slightly, and that functional can close a real gap."]}, "run_times": {"this_property": ["Our DFT code, r²SCAN+rVV10 single point with density of states, 2 runs (14 atoms, 96 k-points, 972-point k-mesh for the density of states): 23 to 28 s each on 16 vCPUs (AMD EPYC).", "Of these, the runs added for the analysis of the shells (methods run: r²SCAN+rVV10) used 6.1 vCPU-minutes.", "Of these, the runs added for the analysis of the Fermi level (methods run: r²SCAN+rVV10) used 7.5 vCPU-minutes.", "A calculation may also rest on runs that weren't added for it."]}}